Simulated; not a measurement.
{"formula": "SbSBr", "space_group": "Pnma", "property": "electronic permittivity and Born charges", "method": {"name": "HSE06 perturbation theory, with the ions held, on the structure from r²SCAN+rVV10", "program": "dft", "known_error": "In our tests of HSE06 on 19 crystals without moments, the electronic permittivity was typically 2% from the measured one, and at worst 35% too low."}, "notes": ["The indices and the reflectance, at normal incidence, hold well below the gap and above the vibrations, and the polarisability is by Clausius and Mossotti's relation. A single permittivity is a mean over directions, and the single index and the reflectance follow from the mean electronic permittivity. The principal indices are listed lowest first, and the birefringence is their spread.", "Tensors have x along a and y in the plane of a and b, and a Born tensor is that of the atom at its site's listed position, with a row for each direction of the field.", "The structure's stability wasn't tested in HSE06.", "The values leave out spin–orbit coupling.", "The remaining notes are on the crystal's structure and ground state.", "The gap in r²SCAN+rVV10 is typically 20 to 30% too narrow, by our tests."], "caution": "Some of these results are doubtful; see the notes after them.", "values": {"electronic_permittivity": 7.25, "refractive_index": 2.69, "principal_refractive_indices": [2.351, 2.62, 3.059], "birefringence": 0.707, "reflectance_below_the_gap": 0.21, "electronic_polarisability_Å3_per_formula_unit": 13.0, "electronic_permittivity_tensor": [[5.53, 0, 0], [0, 9.36, 0], [0, 0, 6.86]], "born_charges_e": [{"site": "Sb", "mean": 4.13, "tensor": [[2.27, 0, 0.09], [0, 6.4, 0], [0.89, 0, 3.74]]}, {"site": "S", "mean": -2.03, "tensor": [[-0.96, 0, 0.07], [0, -3.3, 0], [0.78, 0, -1.82]]}, {"site": "Br", "mean": -2.11, "tensor": [[-1.31, 0, 0.62], [0, -3.1, 0], [0.94, 0, -1.91]]}]}, "structure": {"cell": {"a": 8.332, "b": 3.948, "c": 9.774}, "sites": [["Sb", "4c", 0.1199, 0.25, 0.1331], ["S", "4c", 0.339, 0.25, 0.4531], ["Br", "4c", 0.013, 0.25, 0.6762]], "relaxed_in": "r²SCAN+rVV10", "starting_structure": "a calculated one from the Materials Project"}, "ground_state": {"method": "r²SCAN+rVV10", "program": "dft", "energy_above_hull_meV_per_atom": 0, "magnetic_order": "none"}, "notes_on_the_results": {"notes": ["Those differ slightly, which adds to the error of any difference between the runs, and can by itself fail a check.", "The field's first k-mesh was too coarse, so HSE06's response is from a finer one.", "The remaining notes are on the crystal's structure and ground state.", "The crystal's relaxation began in space group Pna2_1 with 12 atoms in the primitive cell, and ended within 0.03 Å of the higher symmetry of space group Pnma."]}, "run_times": {"this_property": ["HSE06 single point (12 atoms, 16 k-points): 33 s on 16 vCPUs (Intel Xeon).", "HSE06 DFPT permittivity and Born charges with their ground state (12 atoms, 16 k-points): 12 min on 16 vCPUs (Intel Xeon).", "r²SCAN DFPT permittivity and Born charges with their ground state (12 atoms, 16 k-points): 3.8 min on 4 vCPUs (Intel Xeon).", "r²SCAN DFPT permittivity and Born charges with their ground state (12 atoms, 60 k-points, further k-points of its own for the field's response): 19 s on 16 vCPUs (Intel Xeon).", "HSE06 DFPT permittivity and Born charges with their ground state (12 atoms, 72 k-points, further k-points of its own for the field's response): 4.0 min on 32 vCPUs (Intel Xeon).", "Together these used 5.9 vCPU-hours."]}}